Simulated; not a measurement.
{"step": "CHC* + O* → C2* + OH*", "face": "Ir(211)", "about": "Part of a network of reactions for the thermal atomic layer deposition of Ir on itself. The slab was cut from the crystal at rev-vdW-DF2's lattice (a = 3.859 Å), and is 8.5 Å thick, with its lowest 50% of atoms held. It has (111) terraces three atoms wide, between (100) steps. In rev-vdW-DF2's tests of this slab with Cl, CO and an adatom, a finer k-mesh than the energies' moved an energy of adsorption by up to 0.008 eV (0.4%), a wider cell (where the site was the same) by 0.009 eV (0.5%), and more held layers by 0.02 eV (1.2%), where the percentages are of those energies' mean size.", "method": "Plane-wave PAW DFT in our DFT code. rev-vdW-DF2 made the structures and vibrations, from starts that learned potentials proposed, and r²SCAN+rVV10, optB88-vdW and RPBE are single points on those structures. optB88-vdW is close kin to rev-vdW-DF2, so their agreement shows little, and RPBE has no dispersion, so it binds large fragments too weakly. A star marks what is adsorbed. Each fragment is alone in its cell on a clean face, where a film that grows is crowded and rough. Energies are electronic, with no zero-point energy unless they say so. The slab is Ir72, with its lowest 36 atoms held, in a cell of 1.09 nm² by 25 Å, with a dipole correction. Its k-mesh is 2×2 shifted for structures and 3×3 shifted for energies, which are extrapolated from a Gaussian smearing of 0.2 eV. Each energy had a search for lower electronic states. rev-vdW-DF2's also tested for a magnet, and the other methods have spin only where it found one. Wavenumbers are with the slab held still, so by the reduced mass the stretch of a bond to one of its atoms is too low, by up to about half where that atom is much the lighter. Reactants and products are each at their lowest found, and apart, from runs that aren't among those timed here. Atoms count as bonded within 1.22 times the sum of their covalent radii plus 0.1 Å, and hollows of different stacking aren't told apart.", "search": "The learned potential PET-MAD began 18 scans and 40 guesses with the bonds half made, and refined the lowest, which it also tried at 24 other places. Another learned potential climbed from 32 copies of the lowest tops. DFT tried 3 of the lowest paths, and a lower one may exist. Moves between sites and conformers are taken to be faster than the step. One calculator jumped between all these structures, which is the likely cause of any warning on its trajectory's energy.", "known_errors": ["Against 15 barriers of small molecules on Ru, Rh, Ir and NiAl, derived from measurements (three are those of functionals that match molecular beams, one of them RPBE), the mean absolute error was 0.41 eV (46% of the mean size) in rev-vdW-DF2, 0.50 (55%) in r²SCAN+rVV10, 0.35 (39%) in optB88-vdW and 0.16 (18%) in RPBE. On average rev-vdW-DF2 put the 7 from the gas 0.56 eV (77%) too low, the 5 splittings on the surface 0.29 eV (31%) too low and the 3 recombinations 0.28 eV (22%) too high. In rev-vdW-DF2, 29 differences between them of over 0.2 eV (0.87 on average) were 58% off, and 86% had the right sign. So rev-vdW-DF2 missed our pass mark (0.2 eV and 25%, with differences under 50% off and 85% right in sign). RPBE met it. Trends between faces are barely tested. No measured case had a halogen, a precursor or a large ligand, or was on Mo or a silicide.", "A random 162 steps were searched again on PET-MAD alone, about three times as hard and from another seed. In rev-vdW-DF2 its top was over 0.1 eV lower (about 14% of a typical barrier) in 24, and that much higher in 11. Only 10 of the lower ones were converged saddles that lead to the products, and those were at most 0.5 eV lower.", "As a test of the program alone, VASP made r²SCAN+rVV10 single points on the same structures for 1099 steps of smaller fragments without spin. Its barriers differed from our DFT code's by a mean 0.004 eV (0.6% of their mean size), and by at most 0.03."], "outcome": "The top is a saddle that was converged on DFT's forces, with a negative curvature along its mode. DFT relaxations from its two sides gave the structures before and after it. Those could stop at 0.05 eV/Å, so either may be a shelf and no true minimum.", "top_above_the_reactants_eV": {"rev-vdW-DF2": 2.31, "r²SCAN+rVV10": 2.34, "optB88-vdW": 2.35, "RPBE": 2.44, "range": "0.13 eV, 6% of their mean size (0.04 eV without RPBE)"}, "reaction_energy_eV": {"rev-vdW-DF2": 0.49, "r²SCAN+rVV10": 0.41, "optB88-vdW": 0.52, "RPBE": 0.54, "range": "0.13 eV, 27% of their mean size (0.11 eV without RPBE)", "signs": "agree"}, "rates": {"about": "By transition-state theory, at kT/h over the highest in free energy of the top and the two sides, with no tunnelling, diffusion or count of equivalent paths. Where two fragments meet, a constant is per site, and is to be multiplied by both coverages. The adsorbate's atoms vibrate harmonically on a rigid slab, with imaginary modes and those under 50 cm⁻¹ raised to that, which understates the entropy of what is loosely bound.", "°C": [200, 300, 400], "forward": {"rev-vdW-DF2_zero_point_change_to_the_top_eV": -0.13, "rev-vdW-DF2_prefactor_over_the_top_at_300_°C_per_s": "1.0e+13", "log10_rate_constant_per_s": {"rev-vdW-DF2": [-10.3, -6.2, -3.3], "r²SCAN+rVV10": [-10.5, -6.4, -3.4], "optB88-vdW": [-10.7, -6.5, -3.5], "RPBE": [-11.6, -7.3, -4.2], "range": [1.3, 1.1, 0.9], "range_without_RPBE": [0.4, 0.3, 0.2]}}, "backward": {"rev-vdW-DF2_zero_point_change_to_the_top_eV": -0.14, "rev-vdW-DF2_prefactor_over_the_top_at_300_°C_per_s": "4.3e+12", "log10_rate_constant_per_s": {"rev-vdW-DF2": [-5.4, -2.2, 0.0], "r²SCAN+rVV10": [-6.5, -3.1, -0.7], "optB88-vdW": [-5.4, -2.2, 0.0], "RPBE": [-6.2, -2.9, -0.5], "range": [1.1, 0.9, 0.7], "range_without_RPBE": [1.1, 0.9, 0.7]}}}, "in_rev-vdW-DF2": {"apart": {"CHC*": "C to 3 Ir; C to 2 Ir", "O*": "O to 2 Ir", "C2*": "C to 2 Ir; C to 3 Ir", "OH*": "O to 2 Ir"}, "along_the_path": {"before": {"eV_against_the_top_on_the_structures_mesh": -1.48, "parting_C2–H3_Å": 1.1, "forming_H3–O4_Å": 2.54, "bonded": "C to 3 Ir; C to 2 Ir; O to 2 Ir"}, "top": {"eV_against_the_top_on_the_structures_mesh": 0.0, "parting_C2–H3_Å": 1.46, "forming_H3–O4_Å": 1.2, "bonded": "C to 3 Ir; C to 2 Ir; O to 2 Ir"}, "after": {"eV_against_the_top_on_the_structures_mesh": -1.58, "parting_C2–H3_Å": 3.24, "forming_H3–O4_Å": 0.98, "bonded": "C to 3 Ir; C to 2 Ir; O to 2 Ir"}}, "at_the_top": {"bonds_to_the_slab_Å": {"C1–Ir(s)": [2.0, 2.05, 2.16], "C2–Ir(s)": [2.05, 2.21], "O4–Ir(s)": [1.96, 2.16]}, "own_bonds_Å": {"C1–C2": 1.38, "H3–O4": 1.2}, "bader_charge_e": -1.13, "bader_charges_e": {"C1": -0.37, "C2": -0.36, "H3": 0.47, "O4": -0.87}, "work_function_eV": {"clean": 5.53, "with_it": 5.68}, "d_band_centre_of_the_bonded_atoms_when_clean_eV": -2.1, "largest_move_of_a_slab_atom_Å": 0.14, "wavenumbers_cm-1": "1556i 219 269 305 423 451 472 520 613 1087 1208 1476", "structure_Å": "C1 0.00 0.00 0.18; C2 0.20 -1.25 0.74; H3 0.94 -2.30 1.45; O4 0.82 -3.49 1.46; Ir(s) -1.34 0.56 -1.27; Ir(s) 0.87 -1.23 -1.37; Ir(s) 1.17 1.43 -0.60; Ir(s) -0.75 -2.94 0.08; Ir(s) 1.56 -4.68 0.09"}}, "run_times": ["a search for a fragment's poses with the learned potential PET-MAD (75 atoms): 132 s on 16 vCPUs (Intel Xeon).", "a search for a step's saddles with the learned potential PET-MAD (76 atoms): 1,594 s on 16 vCPUs (Intel Xeon).", "rev-vdW-DF2 search for a saddle and its ends in our DFT code, with the learned potential PET-MAD choosing the steps (76 atoms): 1,688 s on 16 vCPUs (AMD EPYC).", "rev-vdW-DF2 relaxation of a slab in our DFT code (72 atoms): 37 s on 16 vCPUs (AMD EPYC).", "rev-vdW-DF2 single point on a slab in our DFT code, with a search for lower electronic states, 3 runs (72 to 76 atoms): 23 to 314 s each on 16 vCPUs (AMD EPYC).", "r²SCAN+rVV10 single point on a slab in our DFT code, with a search for lower electronic states, 2 runs (72 to 76 atoms): 120 to 172 s each on 16 vCPUs (AMD EPYC).", "optB88-vdW single point on a slab in our DFT code, with a search for lower electronic states, 2 runs (72 to 76 atoms): 48 to 126 s each on 16 vCPUs (AMD EPYC, Intel Xeon).", "RPBE single point on a slab in our DFT code, with a search for lower electronic states, 2 runs (72 to 76 atoms): 37 to 77 s each on 16 vCPUs (AMD EPYC).", "searches for saddles and their ends with a learned potential, and not DFT (76 atoms): 12 s on one shared H100.", "rev-vdW-DF2 force constants of an adsorbate by finite differences in our DFT code (76 atoms): 432 s on 16 vCPUs (AMD EPYC)."]}